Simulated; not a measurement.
{"formula": "Sc2CoSi2", "space_group": "Pbam", "property": "orbital make-up of the electronic states", "method": {"name": "r²SCAN, with Löwdin's projections of the states", "program": "our DFT code", "known_error": "In our tests on 61 crystals, our DFT code and VASP agreed within 0.05 eV on a centre and 1 point on a share nine times in ten, but another choice of orbitals often changes a share by 10 to 60% of itself, and typically moves a centre by 0.1 eV, or by 0.3 for an early metal's d and 0.7 for a metal's p."}, "notes": ["Our DFT code projects the states on free atoms' orbitals, made orthogonal by Löwdin's method, and our own script averages over energy, so counts and shares are approximate.", "A shell's centre is the mean energy of the middle 80% of its filled states, over all its element's atoms, and its marks are the means around their 10% and 90% points. Its count includes its share of the bonds, so a formally empty shell has one too.", "Energies are from the Fermi level, and states are counted down to −12 eV, or −17 for Sc 3d and Si 3p. A shell may have gaps between its marks, so its centre is a mean and needn't be a level. Weight in a distant band can pull a mark far out, and the centre too.", "Densities of states are of both spins, and are converged to about 5%, except beside narrow peaks and in dips. Those at the Fermi level are averaged over about 0.1 eV, so beside a steep edge they take in its tail.", "The rest of the states lies in shells that aren't named, such as most elements' outer s, or in no orbital, as between the atoms. Most metals' empty p shells aren't projected on, so their neighbours' counts and shares take in part of that weight.", "The d shell of Sc is wide enough to take in part of the neighbours' states, so its weight in the filled states and at the Fermi level can be too high.", "The remaining notes are on the crystal's structure and ground state.", "r²SCAN puts the magnetic metals Cr, Fe and Co too low in energy beside many of their compounds, so one that has been made can seem unstable, most of all where that element is among its competing phases.", "r²SCAN can give a metal moments that are too large, or that the real one lacks, and can choose the wrong order."], "caution": "The crystal's structure or ground state is in some doubt; see the notes after the results.", "values": {"filled_shells": {"Sc 3d": {"electrons_per_atom": 2.0, "centre_eV": -1.89, "lower_mark_eV": -5.9, "upper_mark_eV": -0.2}, "Co 3d": {"electrons_per_atom": 7.9, "centre_eV": -1.78, "lower_mark_eV": -3.3, "upper_mark_eV": -0.7}, "Si 3p": {"electrons_per_atom": 3.1, "centre_eV": -3.18, "lower_mark_eV": -6.5, "upper_mark_eV": -1.2}}, "states_at_the_fermi_level_per_eV_per_atom": 0.5, "mean_states_per_eV_per_atom_in_ranges_from_the_fermi_level": {"−1.5 to 0 eV": 0.85, "−0.3 to 0 eV": 0.64, "0 to 0.3 eV": 0.4, "0 to 1.5 eV": 0.47}, "shares_at_the_fermi_level_percent": {"Sc 3d": 55, "Co 3d": 24, "Si 3p": 9, "the rest": 12}, "states_at_the_fermi_level_per_eV_per_atom_of_its_element": {"Sc 3d": 0.68, "Co 3d": 0.59, "Si 3p": 0.12}}, "structure": {"cell": {"a": 5.952, "b": 6.309, "c": 4.205}, "sites": [["Sc", "4g", 0.208, 0.361, 0], ["Co", "2b", 0, 0, 0.5], ["Si", "4h", 0.1337, 0.645, 0.5]], "relaxed_in": "r²SCAN", "starting_structure": "a calculated one from the Alexandria database"}, "ground_state": {"method": "r²SCAN", "program": "our DFT code", "energy_above_hull_meV_per_atom": 94, "magnetic_order": "antiferromagnetic"}, "notes_on_the_results": {"notes": ["Within 1.5 eV of the Fermi level the density of states, per eV and atom and averaged over about 0.1 eV, is highest (1.43) at −1.30 eV. Within 1.5 eV of the Fermi level it is lowest (0.37) at +0.80 eV.", "The remaining notes are on the crystal's structure and ground state.", "The crystal's relaxation began in space group P4/mbm with 10 atoms in the primitive cell, and didn't keep that symmetry.", "Another structure of this formula, one from the Materials Project in space group C2/m, lies 91 meV per atom below the crystal.", "Against the structure on which the magnetic orders were first compared, the lowest one's relaxation strains the crystal by up to 4.4% and shifts atoms by up to 0.31 Å."]}, "run_times": {"this_property": ["Our DFT code, r²SCAN single point with density of states (20 atoms, 150 k-points, 1,100-point k-mesh for the density of states, spin-polarised): 3.2 min on 16 vCPUs (Intel Xeon)."]}}